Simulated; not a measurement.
{"formula": "Ni15AlGe4", "space_group": "P4/mmm", "property": "Bader charges", "method": {"name": "r²SCAN, with Bader's analysis of the density", "program": "our DFT code", "known_error": "In our tests on over 100 crystals, our DFT code's and VASP's mean charges of an element differed by 0.01 e in the median, and by about 0.3 e at most, in perchlorates, where our DFT code's match a calculation with all the electrons."}, "notes": ["Sites are numbered by element in the order of the structure's list, and are given only where an element's atoms differ by 0.05 e or more.", "A Bader charge is not an oxidation state: in a salt it's usually smaller, and in an alloy it also counts how the atoms share the space.", "Our own script averages the atoms' charges, and gives any maximum of the density on a bond between two like atoms of a non-metal or metalloid to those atoms.", "Electrons between the atoms, as in an electride, count as an atom's unless the density has a maximum there."], "caution": "The crystal's structure or ground state is in some doubt; see the notes after the results.", "values": {"mean_charges_e": {"Ni": -0.2, "Al": 2.05, "Ge": 0.22}, "charges_of_unlike_sites_e": {"Ni1": -0.64, "Ni2": -0.07, "Ni3": -0.09, "Ni4": -0.08, "Ni5": -0.38, "Ni6": -0.07}, "mean_basin_volumes_Å3": {"Ni": 11.1, "Al": 5.0, "Ge": 12.3}}, "structure": {"cell": {"a": 3.531, "c": 17.667}, "sites": [["Ni", "1a", 0, 0, 0], ["Ni", "2e", 0, 0.5, 0.5], ["Ni", "2g", 0, 0, 0.2005], ["Ni", "2g", 0, 0, 0.4], ["Ni", "4i", 0, 0.5, 0.0999], ["Ni", "4i", 0, 0.5, 0.2999], ["Al", "1c", 0.5, 0.5, 0], ["Ge", "2h", 0.5, 0.5, 0.1989], ["Ge", "2h", 0.5, 0.5, 0.3998]], "relaxed_in": "r²SCAN", "starting_structure": "a calculated one from the Alexandria database"}, "ground_state": {"method": "r²SCAN", "program": "our DFT code", "energy_above_hull_meV_per_atom": 0, "magnetic_order": "ferromagnetic", "kind_of_order_is_decided_in_this_method": false}, "notes_on_the_results": {"notes": ["The remaining notes are on the crystal's structure and ground state.", "The magnetic order is undecided, since the lowest states are too close to rank with confidence. DFT often gives a metal weak moments that the real one lacks, so this one's may not be real."]}, "run_times": {"this_property": ["Our DFT code, r²SCAN single point with Bader charges (20 atoms, 968 k-points, spin-polarised): 5.1 min on 16 vCPUs (Intel Xeon)."]}}